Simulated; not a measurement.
{"formula": "Cu6TaNbSe8", "space_group": "F-43m", "property": "point defect", "of": {"defect": "Cu on Nb's site"}, "method": {"name": "r²SCAN supercell at one k-point, searched from several starting structures in PBEsol, corrected for its size, and set against HSE06's band edges", "program": "VASP 6.6.1, with our DFT code for the band edges and the permittivity, and pydefect 0.10.1 for the correction"}, "notes": ["The remaining notes are on the crystal's structure and ground state.", "r²SCAN puts Cu's and Ag's filled d levels too high, so such a compound's gap is typically 0.6 to 1.1 eV too narrow, and can close."], "caution": "Some of these results are doubtful; see the notes after them.", "values": {"host_band_gap_eV": 2.3, "stable_charges": null, "transition_levels": [{"charges": "+1/0", "above_valence_band_eV": null, "below_conduction_band_eV": null}, {"charges": "0/-1", "above_valence_band_eV": null, "below_conduction_band_eV": null}, {"charges": "-1/-2", "above_valence_band_eV": 1.99, "below_conduction_band_eV": 0.31}], "formation_energy_with_fermi_level_at_valence_band_top_eV": {"+1": null, "0": null, "-1": 2.15, "-2": 4.13, "-3": 6.84}, "formation_energy_with_fermi_level_in_mid_gap_eV": 1.0, "growth_for_these_energies": {"favours_the_defect": "most", "chemical_potentials_from_elements_at_0_K_eV": {"Cu": -0.14, "Nb": -3.38}, "in_equilibrium_with": ["solid Cu₃TaSe₄ from the Materials Project", "solid CuSe from our own calculations"]}, "opposite_growth": {"chemical_potentials_from_elements_at_0_K_eV": {"Cu": 0.0, "Nb": -1.27}, "in_equilibrium_with": ["elemental Cu", "solid Cu₃TaSe₄ from the Materials Project", "solid Nb₅Se₈ (structure by analogy)"], "adds_to_formation_energy_eV": 1.97}, "unpaired_electrons": {"+1": 1, "0": null, "-1": 3, "-2": 2}}, "structure": {"cell": {"a": 11.33}, "sites": [["Cu", "24f", 0.2503, 0, 0], ["Ta", "4a", 0, 0, 0], ["Nb", "4b", 0.5, 0.5, 0.5], ["Se", "16e", 0.1245, 0.1245, 0.1245], ["Se", "16e", 0.6247, 0.6247, 0.6247]], "relaxed_in": "r²SCAN", "starting_structure": "a calculated one from the Materials Project"}, "ground_state": {"method": "r²SCAN", "program": "our DFT code", "energy_above_hull_meV_per_atom": 0, "magnetic_order": "none"}, "notes_on_the_results": {"notes": ["Charges from +2 to −4 were calculated, in a supercell of 64 atoms whose images lie 11.3 Å apart. There, at one mean-value k-point, away from Γ, VASP relaxed 22 defect structures with PBEsol, and then, with r²SCAN, the best at each charge that the defect held. A relaxation stops, often at its first step in the second functional, once it is predicted to gain under 4 meV more in the first or 8 meV in the second, and that gain is counted. One that runs out of steps may have up to 50 meV left. The size correction (after Kumagai and Oba) uses a static permittivity of 7.0.", "Aligned by the mean electrostatic potential, HSE06's valence-band top lies 0.51 eV below r²SCAN's, and its conduction-band bottom 0.17 eV above r²SCAN's, whose gap is 1.63 eV with the supercell's settings. These values leave out spin–orbit coupling, which narrows the ground state's gap by 0.02 eV. Unless it is said below, a deep level stays put while those edges move, so its depth changes by that edge's shift.", "At a charge of −2, with two unpaired electrons and 56% of the atoms' spin on one Cu and four Se, it has 4 Se at 2.47 Å and 6 Cu at 2.66 to 2.85 Å, where Nb had 4 Se at 2.45 Å and 6 Cu at 2.83 Å. At a charge of −1, with three unpaired electrons and 73% of the atoms' spin on four Cu and four Se, it has 4 Se at 2.42 Å and 6 Cu at 2.75 to 2.79 Å, where Nb had 4 Se at 2.45 Å and 6 Cu at 2.83 Å. At a charge of 0, with two unpaired electrons and 77% of the atoms' spin on four Se and four Cu, it has 4 Se at 2.40 Å and 6 Cu at 2.74 to 2.81 Å, where Nb had 4 Se at 2.45 Å and 6 Cu at 2.83 Å. At a charge of +1, with one unpaired electron and 62% of the atoms' spin on one Se and four Cu, it has 4 Se at 2.38 Å and 6 Cu at 2.72 to 2.83 Å, where Nb had 4 Se at 2.45 Å and 6 Cu at 2.83 Å.", "The following capture's numbers are only for information, and aren't settled, since the energy of one of its two charges isn't. At a charge of 0 the defect can capture an electron from the conduction-band bottom, which frees 1.21 eV. The atoms then move, by 1.0 amu^½ Å in mass-weighted distance, and give 0.03 eV to phonons, so the emission peaks at 1.18 eV. They relax too little within the cell for the phonons' energy to be told from noise, but by a classical estimate the band is 0.09 eV wide at half its height at 300 K. As it came, that energy is 21 meV, for a Huang–Rhys factor of 1.4, which is only for information. The two states' parabolas cross 11.6 eV up, which is the classical barrier to capture without light. Any error in HSE06's gap passes into these energies. This isn't the light of a transition within Cu's own d or f shells, which wasn't calculated. With so little relaxation the barrier can't be told from noise either. In our tests in GaN, this method's emission peaks were 0.15 to 0.9 eV too low.", "Where Cu has a partly filled d or f shell, its levels are less sure, since r²SCAN misplaces such a shell. The spin isn't settled, since with no unpaired electrons the charge of 0 lies only about 0.05 eV higher than with two.", "This method gives each carrier all of its band edge's move from r²SCAN to HSE06, or none of it, though a carrier may really take a part. Carriers that several atoms near the defect share are given none, which may leave the calculated state too low at a charge of +2, +1 and 0. So the energy at a charge of +2, +1 or 0 turns on that, and isn't settled. That leaves the list of stable charges and the levels (+1/0) and (0/−1) unsettled.", "These numbers aren't settled, and are only for information. The charges that came out stable are +1, 0, −1 and −2. With the Fermi level at the valence-band top, the formation energy came out at 0.72 eV at a charge of +2, 0.59 eV at +1 and 1.06 eV at 0. Counted from the valence-band top, the runs put the level (+1/0) at 0.47 eV and the level (0/−1) at 1.08 eV.", "With the Fermi level at the valence-band top, the formation energy is 10.00 eV at a charge of −4. By these runs that charge is never stable, and in a larger cell the defect may not keep it.", "With the Fermi level less than 0.23 eV below the conduction-band bottom its energy is below zero, so it would form until it had pushed the Fermi level back.", "The size correction reaches 2.3 eV, so the energy at a charge of −3 is less sure. Each charge's spin was chosen at a k-point that splits degenerate levels, and in PBEsol unless another came close there, so a higher one may be the true one. Only the nearest neighbours are listed, so longer bonds may be left out."], "on_the_method": {"known_error": "This sort of defect wasn't checked systematically, but donors' levels deeper than 0.1 eV were 0.4 eV from measured ones on average, and anion vacancies' 0.6 eV; formation energies were 0.5 eV off for Schottky and Frenkel pairs, nearly all in halides, and a like calculation of neutral oxygen vacancies was 0.8 eV off."}}, "run_times": {"this_property": ["Our DFT code, r²SCAN single point (16 atoms, 3×3×3 k-mesh): 14 s on 4 vCPUs (AMD EPYC).", "Our DFT code, HSE06 single point with band energies (16 atoms, 3×3×3 k-mesh, bands at 1 k-point): 56 s on 16 vCPUs (AMD EPYC).", "Our DFT code, r²SCAN single point with band energies (16 atoms, 4×4×4 k-mesh, bands at 4 k-points): 25 s on 4 vCPUs (AMD EPYC).", "Our DFT code, r²SCAN DFPT Γ-point phonons, permittivity and Born charges with their ground state (16 atoms, 4×4×4 k-mesh, further k-points of its own for the field's response): 63 s on 16 vCPUs (AMD EPYC).", "pydefect, finite-size charge corrections, 26 runs: 2 to 4 s each on 4 vCPUs, summing to 69 s.", "Its runs, timed or not, include those on the perfect crystal, and any on an element, but not those behind its hull of competing phases."]}}